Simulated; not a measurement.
{"formula": "SrCaAu2Bi2", "space_group": "P-3m1", "property": "Bader charges", "method": {"name": "r²SCAN+rVV10, with Bader's analysis of the density", "program": "our DFT code", "known_error": "In our tests on over 100 crystals, our DFT code's and VASP's mean charges of an element differed by 0.01 e in the median, and by about 0.3 e at most, in perchlorates, where our DFT code's match a calculation with all the electrons."}, "notes": ["A Bader charge is not an oxidation state: in a salt it's usually smaller, and in an alloy it also counts how the atoms share the space.", "Our own script averages the atoms' charges, and gives any maximum of the density on a bond between two like atoms of a non-metal or metalloid to those atoms.", "Electrons between the atoms, as in an electride, count as an atom's unless the density has a maximum there.", "The values leave out spin–orbit coupling."], "values": {"mean_charges_e": {"Sr": 1.43, "Ca": 1.46, "Au": -0.92, "Bi": -0.53}, "mean_basin_volumes_Å3": {"Sr": 20.6, "Ca": 14.6, "Au": 30.6, "Bi": 35.2}}, "structure": {"cell": {"a": 4.792, "c": 8.389}, "sites": [["Sr", "1a", 0, 0, 0], ["Ca", "1b", 0, 0, 0.5], ["Au", "2d", "1/3", "2/3", 0.2889], ["Bi", "2d", "1/3", "2/3", 0.7516]], "relaxed_in": "r²SCAN+rVV10", "starting_structure": "a calculated one from the Open Quantum Materials Database"}, "ground_state": {"method": "r²SCAN+rVV10", "program": "our DFT code", "energy_above_hull_meV_per_atom": 36, "magnetic_order": "none"}, "notes_on_the_results": {"notes": ["The remaining notes are on the crystal's structure and ground state.", "The crystal's relaxation began in space group P3m1 with 6 atoms in the primitive cell, and ended within 0.03 Å of the higher symmetry of space group P-3m1.", "Started from a learned potential's guess instead, DFT relaxes the crystal into another form, with space group P3m1 and 27.25 Å³ per atom, which is 10 meV per atom lower, and which the energy above the hull doesn't count.", "Spin–orbit coupling takes the ground state's density of states at the Fermi level from 0.06 to 0.04 per eV per atom."]}, "run_times": {"this_property": ["Our DFT code, r²SCAN+rVV10 single point with Bader charges (6 atoms, 648 k-points): 21 s on 4 vCPUs (AMD EPYC)."]}}